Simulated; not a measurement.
{"formula": "Ni2HfAl", "space_group": "Fm-3m", "property": "relaxed structure and ground state", "method": {"name": "r²SCAN-L", "program": "VASP 6.6.1", "in_general": "The crystal is relaxed with density functional theory in VASP, a plane-wave PAW code, using r²SCAN-L, a meta-GGA functional that takes the density's Laplacian in place of the orbitals' kinetic energy, with spin. DFT starts from a learned potential's guess (PET-MAD or PET-OMat) where that lies near the starting structure, and from the starting structure too where the guess goes far. A few collinear magnetic orders are tried wherever a moment survives, and the relaxation keeps the starting symmetry unless such an order lowers it. All this is at 0 K, for perfectly ordered crystals, without zero-point energy, spin–orbit coupling, a Hubbard U or long-range dispersion forces. VASP gives the energies, forces and stresses, and our own optimiser moves the atoms and the cell, with the stress corrected for the finite cutoff. With moments it converges badly in VASP at these settings. In our tests on 16 small magnets a tenth of its runs failed, and only four crystals had a result after four or more hours on 16 CPUs. Four elements that it doesn't take here converged in it to energies that seem too low by over 0.1 eV per atom, and a compound could do the same.", "caveats": ["In our tests this functional took one or more elements, which it isn't run on, to energies that seem too low by over 0.1 eV per atom. A compound could do the same."]}, "caution": "Some of these results are doubtful; see the notes after them.", "structure": {"cell": {"a": 6.062}, "sites": [["Ni", "8c", 0.25, 0.25, 0.25], ["Hf", "4a", 0, 0, 0], ["Al", "4b", 0.5, 0.5, 0.5]], "relaxed_in": "r²SCAN-L", "starting_structure": "a calculated one from the Materials Project", "before_relaxation": {"space_group": "Fm-3m", "cell": {"a": 6.03}, "sites": [["Ni", "8c", 0.25, 0.25, 0.25], ["Hf", "4a", 0, 0, 0], ["Al", "4b", 0.5, 0.5, 0.5]]}}, "values": {"volume_Å3_per_atom": 13.92, "density_g_per_cm3": 9.63, "formation_energy_eV_per_atom": -0.61, "band_gap_eV": 0.0, "magnetic_order": "none"}, "notes_on_the_results": {"notes": ["Relaxed Ni₂HfAl: space group Fm-3m, 4 atoms in the primitive cell, 13.92 Å³ per atom, 9.63 g/cm³", "Neighbours: Ni has 4 Hf at 2.62 Å, 4 Al at 2.62 Å and 6 Ni at 3.03 Å. Hf has 8 Ni at 2.62 Å and 6 Al at 3.03 Å. Al has 8 Ni at 2.62 Å and 6 Hf at 3.03 Å.", "Formation energy: −0.610 eV per atom, from ferromagnetic fcc Ni (space group Fm-3m), hcp Hf (space group P6_3/mmc) and fcc Al (space group Fm-3m).", "Magnetism: no moments. No lower state came from starting with parallel or opposed spins. But a rougher run with a net moment of 1 μB held in the primitive cell lay 10.6 meV per atom lower, so a state with moments probably lies lower. The largest moment on an atom in the run that had moments, 0.37 μB, counts as the crystal's, although the results here are for the state without any.", "Band gap (r²SCAN-L): none, so it is a metal. The density of states at the Fermi level, averaged over about 0.1 eV, is 0.71 per eV per atom."], "on_the_method": {"caveats": ["Magnetism: no moments. No lower state came from starting with parallel or opposed spins. But a rougher run with a net moment of 1 μB held in the primitive cell lay 10.6 meV per atom lower, so a state with moments probably lies lower."]}}, "run_times": {"this_calculation": ["VASP, r²SCAN-L single point, 11 runs (light settings): from 53 s (4 atoms, 432 k-points) to 10 min (8 atoms, 256 k-points, spin-polarised) on 4 vCPUs (AMD EPYC), summing to 42 min.", "The learned potential PET-OMat, finite-difference Hessian to precondition DFT's relaxation, 2 runs (4 atoms): 9 to 15 s each on 4 vCPUs (AMD EPYC).", "VASP, r²SCAN-L relaxation (4 atoms, 7×7×7 k-mesh, 3 steps): 3.1 min on 4 vCPUs (AMD EPYC).", "VASP, r²SCAN-L relaxation (4 atoms, 2,000 k-points, 3 steps): 3.5 min on 16 vCPUs (AMD EPYC).", "VASP, r²SCAN-L single point with band energies (4 atoms, 9×9×9 k-mesh, bands at 72 k-points): 2.2 min on 4 vCPUs (AMD EPYC).", "Together these used 4.1 vCPU-hours."]}}